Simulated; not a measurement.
{"material": "amorphous SiO₂/largely crystalline HfO₂ with an oxide layer of 50% Li and 50% Sc", "family": "dipole layers between amorphous silica and largely crystalline hafnia", "design": {"dopant": "Sc", "codopant": "Li", "share": 50}, "added_cations_1e14_per_cm2": {"Li": 3.63, "Sc": 3.63}, "method": "Learned potentials made this structure. NEP89 quenched the two films, and PET-MAD relaxed them, and then, with every mass set to 25 u, melted the middle of the stack at 5000 K, held it at 3200 K for 4.5 ps, cooled it to 1400 K in 9 ps and then to 100 K, and relaxed it. r²SCAN at 500 eV (PAW, Γ point, dipole correction) then relaxed it for up to 12 steps, towards 0.12 eV/Å. Atoms tagged 0 stayed where the potentials put them, and those tagged 2 moved as one body. The undoped stacks' and crystalline oxides' values were calculated beforehand in the DFT code, with the same PAW files. A threshold shift is the vacuum step of a blank, which is the same stack with a layer of HfO₂, less this stack's.", "check_against_measurements": "This method missed its check: for six elements, differences between mean shifts were 0.32 V off, where 0.25 was allowed and predicting no change gives 0.44. That supports a large change's direction, and not its size. The other quantities are unchecked. No measured shift was compared for Li. Measured with Sc alone, in other stacks: −0.05 V for a whole film of its oxide, with fixed charge taken out (Adachi et al., ECS Transactions 11(4), 157, 2007).", "limits": "There is no silicon channel, gate metal or fixed charge, and the layer was put at the interface by hand. The potentials have no explicit long-range electrostatics. PET-MAD's energies favour large dipoles more than r²SCAN's do, so it probably exaggerates differences between layers. The slab's free faces can set its gap. The melt's height is fixed by an assumed volume for each oxide, which the added thickness mostly repeats.", "note": "This is one small glass. Its step scatters from glass to glass by 0.6 to 1.2 V, depending on the layer, so only the mean of many is a prediction. A state's shares are as the DFT code divides it among the atoms, and another division would give other shares.", "zero_of_the_shifts": "The blank only adds HfO₂ to HfO₂, which should shift nothing, yet its vacuum step lies 0.26 ± 0.05 V from that of the stack with no layer, for an unknown cause. So the zero of these shifts is unsure by about that much, and those from the blank were mostly more negative than the measured ones.", "threshold_shift_of_all_cells_V": {"mean": -0.654, "standard_error": 0.082, "cells": 128, "mean_from_the_stack_with_no_layer": -0.389}, "r2SCAN": {"vacuum_step_hafnia_less_silica_eV": 0.058, "slab_gap_eV": 3.937, "highest_filled_state_shares": {"O": 0.96, "Si": 0.0, "Hf": 0.04, "Sc": 0.0, "Li": 0.0}, "lowest_empty_state_shares": {"O": 0.68, "Si": 0.27, "Hf": 0.0, "Sc": 0.02, "Li": 0.03}, "threshold_shift_V": -1.883, "largest_force_left_eV_per_angstrom": 0.109, "dopants": {"Li": {"effective_coordination_number": 2.98, "oxygen_bond_angstrom": 1.988, "share_of_its_oxygens_on_Si": 0.67, "share_of_its_oxygens_on_Hf": 0.33}, "Sc": {"effective_coordination_number": 5.01, "oxygen_bond_angstrom": 2.095, "share_of_its_oxygens_on_Si": 0.42, "share_of_its_oxygens_on_Hf": 0.68}}, "Si_O_Si_bridges": 42, "oxygens_on_one_Si": 12, "O_O_bonds": 0}, "structure_from_the_learned_potentials": {"cell_angstrom": [10.5, 10.5, 28.0], "elements": "O Si O O O O O O Si Si O O O Si O O O Si O O Si O O O Si Si O Si Si Si Si O O O O O O Si Si O Si O Si O O O O O Si Si O O O Si O O O Si O O Si O Si O O Si Si O O O O O Hf O O O Hf O O O O O O O O O Hf O Hf O O O O O O O Hf O O O O O Hf O Hf O O O Hf O Hf Hf Hf O O O Hf O Hf Hf O O O Hf Hf O Hf O Hf O O Hf O O O Hf O Hf Hf Hf O Hf O O Sc O Sc Li Li Sc O O O O Li O Li Sc O O", "tags": "1100001100011111010100011011000110001000100101011100010010010101011010002121112222112222121221221112211112122222121211112112212221221111121221111111111111111111", "positions_angstrom": [[4.401, 8.015, 16.946], [0.711, 1.29, 9.377], [7.84, 9.416, 5.727], [8.157, 5.403, 7.516], [1.144, 0.239, 5.973], [3.814, 4.537, 5.714], [6.191, 8.531, 10.312], [6.762, 0.714, 9.764], [5.002, 1.686, 6.249], [2.759, 5.348, 6.676], [5.724, 2.92, 5.503], [5.289, 1.236, 12.712], [4.282, 10.22, 9.76], [4.2, 0.659, 13.865], [7.668, 6.691, 11.192], [5.329, 5.881, 10.061], [7.448, 3.324, 9.024], [0.781, 2.966, 11.925], [1.737, 1.59, 8.095], [2.978, 0.36, 12.7], [8.158, 5.497, 5.888], [0.932, 2.723, 5.775], [3.029, 6.828, 6.095], [9.289, 5.316, 9.719], [0.868, 7.507, 12.609], [9.995, 9.21, 8.779], [1.56, 0.565, 16.912], [0.564, 8.445, 15.394], [6.322, 9.556, 6.293], [4.019, 7.942, 6.711], [8.679, 4.283, 8.566], [5.293, 6.863, 12.388], [2.215, 3.694, 12.002], [1.177, 5.092, 6.575], [6.14, 9.698, 7.91], [0.122, 8.522, 5.73], [0.667, 1.404, 12.676], [4.744, 5.787, 8.573], [5.435, 4.437, 5.958], [9.903, 0.354, 8.828], [6.082, 7.072, 11.01], [5.652, 0.36, 5.632], [0.051, 3.935, 6.353], [7.36, 2.974, 12.379], [9.838, 3.474, 7.748], [5.364, 2.693, 10.514], [8.956, 8.503, 7.766], [1.564, 0.302, 10.424], [1.499, 0.102, 12.102], [6.269, 2.175, 9.213], [4.578, 7.365, 8.147], [5.369, 8.294, 5.879], [9.338, 4.465, 5.399], [9.198, 6.71, 10.613], [8.583, 6.984, 5.488], [2.973, 9.179, 6.62], [0.363, 2.554, 10.334], [1.333, 9.26, 6.577], [5.412, 1.902, 7.794], [4.997, 3.892, 12.92], [9.041, 8.372, 6.144], [4.407, 9.68, 14.501], [1.845, 1.586, 6.476], [10.223, 6.645, 11.846], [5.596, 4.886, 7.52], [5.821, 2.702, 12.144], [5.799, 9.879, 9.475], [3.397, 1.702, 6.066], [9.682, 8.211, 10.028], [3.217, 5.222, 8.259], [0.969, 8.95, 8.134], [6.674, 5.241, 5.259], [6.463, 7.719, 22.315], [0.456, 7.36, 14.184], [10.419, 5.981, 22.688], [6.629, 3.751, 15.843], [8.082, 9.47, 17.446], [9.29, 2.389, 19.039], [2.361, 9.477, 22.735], [5.166, 9.468, 22.684], [2.68, 4.221, 20.911], [10.46, 4.232, 20.725], [4.092, 9.415, 19.113], [4.141, 6.023, 19.133], [2.362, 5.971, 22.729], [7.936, 0.722, 20.924], [6.462, 0.72, 22.311], [7.608, 9.473, 22.741], [10.333, 4.342, 18.57], [10.467, 0.724, 20.728], [10.067, 8.166, 16.69], [10.412, 2.484, 22.679], [2.686, 0.722, 20.92], [3.28, 5.406, 14.347], [5.217, 7.714, 20.726], [7.938, 7.726, 20.93], [4.799, 4.124, 15.022], [6.405, 5.653, 18.124], [6.594, 9.363, 18.821], [5.209, 4.218, 20.719], [2.356, 2.476, 22.73], [4.074, 0.669, 17.206], [5.539, 0.74, 18.589], [9.32, 9.49, 19.043], [2.948, 9.481, 17.444], [10.468, 7.738, 20.735], [1.443, 2.813, 15.553], [7.932, 4.228, 20.918], [3.8, 5.971, 21.202], [7.603, 2.473, 22.73], [9.05, 5.976, 21.214], [1.212, 4.225, 22.308], [2.779, 2.3, 17.062], [5.215, 0.715, 20.724], [2.137, 8.333, 15.867], [5.165, 5.964, 22.68], [5.537, 7.543, 18.544], [0.196, 9.893, 14.773], [0.185, 7.544, 18.622], [7.476, 5.687, 16.297], [5.161, 2.472, 22.677], [8.939, 4.362, 17.113], [3.953, 3.98, 16.868], [1.218, 7.726, 22.318], [1.213, 0.725, 22.313], [1.097, 5.868, 18.155], [3.802, 9.472, 21.207], [7.608, 5.97, 22.739], [9.046, 2.477, 21.205], [6.43, 2.631, 18.482], [10.418, 9.484, 22.699], [3.796, 2.472, 21.2], [3.918, 2.446, 19.05], [2.305, 6.918, 12.242], [5.61, 6.096, 15.22], [0.143, 1.298, 15.337], [7.299, 7.699, 16.934], [6.458, 4.221, 22.307], [0.22, 0.788, 18.622], [9.054, 9.477, 21.219], [2.686, 7.724, 20.923], [5.07, 4.213, 18.629], [1.372, 9.269, 18.689], [9.279, 6.096, 19.152], [4.124, 7.624, 15.005], [6.949, 0.581, 17.036], [8.536, 3.743, 13.762], [2.689, 9.587, 9.313], [6.722, 6.371, 13.575], [7.953, 2.437, 17.072], [0.896, 9.126, 12.25], [10.252, 3.804, 12.803], [8.197, 5.583, 14.446], [4.002, 1.967, 14.852], [1.521, 4.378, 14.462], [1.22, 2.666, 18.356], [4.08, 0.932, 11.1], [3.477, 5.334, 12.379], [8.968, 2.295, 15.082], [9.509, 0.715, 17.01]]}, "structure_after_r2SCAN": {"cell_angstrom": [10.5, 10.5, 28.0], "elements": "O Si O O O O O O Si Si O O O Si O O O Si O O Si O O O Si Si O Si Si Si Si O O O O O O Si Si O Si O Si O O O O O Si Si O O O Si O O O Si O O Si O Si O O Si Si O O O O O Hf O O O Hf O O O O O O O O O Hf O Hf O O O O O O O Hf O O O O O Hf O Hf O O O Hf O Hf Hf Hf O O O Hf O Hf Hf O O O Hf Hf O Hf O Hf O O Hf O O O Hf O Hf Hf Hf O Hf O O Sc O Sc Li Li Sc O O O O Li O Li Sc O O", "tags": "1100001100011111010100011011000110001000100101011100010010010101011010002121112222112222121221221112211112122222121211112112212221221111121221111111111111111111", "positions_angstrom": [[4.93, 7.797, 16.442], [0.74, 1.232, 9.361], [7.84, 9.416, 5.727], [8.157, 5.403, 7.516], [1.144, 0.239, 5.973], [3.814, 4.537, 5.714], [6.193, 8.561, 10.281], [6.852, 0.706, 9.7], [5.002, 1.686, 6.249], [2.759, 5.348, 6.676], [5.724, 2.92, 5.503], [5.544, 1.076, 12.443], [4.304, 10.314, 9.724], [4.479, 0.474, 13.576], [7.683, 6.7, 11.162], [5.315, 5.902, 10.08], [7.448, 3.324, 9.024], [1.035, 2.772, 11.82], [1.737, 1.59, 8.095], [3.178, 0.211, 12.511], [8.158, 5.497, 5.888], [0.932, 2.723, 5.775], [3.029, 6.828, 6.095], [9.278, 5.31, 9.688], [1.174, 7.199, 12.212], [9.995, 9.21, 8.779], [2.081, 0.326, 16.397], [1.096, 8.239, 14.939], [6.322, 9.556, 6.293], [4.019, 7.942, 6.711], [8.679, 4.283, 8.566], [5.41, 6.97, 12.418], [2.574, 3.227, 11.666], [1.177, 5.092, 6.575], [6.14, 9.698, 7.91], [0.122, 8.522, 5.73], [0.853, 1.199, 12.566], [4.744, 5.787, 8.573], [5.435, 4.437, 5.958], [9.903, 0.354, 8.828], [6.101, 7.125, 10.992], [5.652, 0.36, 5.632], [0.051, 3.935, 6.353], [7.643, 2.768, 12.061], [9.838, 3.474, 7.748], [5.399, 2.663, 10.39], [8.956, 8.503, 7.766], [1.635, 0.247, 10.343], [1.693, -0.138, 12.01], [6.321, 2.144, 9.144], [4.578, 7.365, 8.147], [5.369, 8.294, 5.879], [9.338, 4.465, 5.399], [9.207, 6.702, 10.558], [8.583, 6.984, 5.488], [2.973, 9.179, 6.62], [0.377, 2.483, 10.306], [1.333, 9.26, 6.577], [5.412, 1.902, 7.794], [5.324, 3.769, 12.658], [9.041, 8.372, 6.144], [4.756, 9.501, 14.158], [1.845, 1.586, 6.476], [10.298, 6.541, 11.693], [5.596, 4.886, 7.52], [6.087, 2.527, 11.926], [5.81, 9.926, 9.472], [3.397, 1.702, 6.066], [9.643, 8.226, 10.021], [3.217, 5.222, 8.259], [0.969, 8.95, 8.134], [6.674, 5.241, 5.259], [6.964, 7.458, 21.802], [0.982, 7.068, 13.814], [10.92, 5.72, 22.175], [7.138, 3.542, 15.276], [8.576, 9.241, 16.974], [9.759, 2.141, 18.502], [2.862, 9.216, 22.223], [5.667, 9.207, 22.172], [3.181, 3.96, 20.399], [10.961, 3.972, 20.212], [4.602, 9.136, 18.607], [4.63, 5.788, 18.626], [2.863, 5.71, 22.216], [8.437, 0.462, 20.411], [6.963, 0.459, 21.799], [8.109, 9.212, 22.228], [10.86, 4.075, 18.059], [10.968, 0.463, 20.215], [10.566, 7.982, 16.193], [10.913, 2.223, 22.166], [3.187, 0.461, 20.407], [3.611, 5.281, 13.985], [5.718, 7.453, 20.214], [8.439, 7.466, 20.418], [5.243, 4.083, 14.691], [6.886, 5.398, 17.637], [7.103, 9.129, 18.342], [5.71, 3.958, 20.206], [2.857, 2.215, 22.217], [4.596, 0.428, 16.738], [6.046, 0.507, 18.099], [9.831, 9.21, 18.551], [3.49, 9.246, 16.931], [10.969, 7.477, 20.223], [1.761, 2.681, 15.242], [8.433, 3.967, 20.406], [4.301, 5.71, 20.689], [8.104, 2.212, 22.217], [9.551, 5.716, 20.702], [1.713, 3.964, 21.795], [3.278, 2.052, 16.589], [5.716, 0.454, 20.211], [2.642, 8.076, 15.416], [5.666, 5.703, 22.167], [6.024, 7.318, 18.048], [0.834, 9.676, 14.213], [0.696, 7.294, 18.118], [8.018, 5.481, 15.902], [5.662, 2.211, 22.164], [9.472, 4.128, 16.584], [4.382, 3.794, 16.46], [1.719, 7.466, 21.805], [1.714, 0.464, 21.8], [1.586, 5.618, 17.586], [4.302, 9.211, 20.694], [8.109, 5.709, 22.226], [9.547, 2.216, 20.692], [6.912, 2.411, 17.97], [10.919, 9.224, 22.186], [4.297, 2.212, 20.688], [4.422, 2.19, 18.551], [2.43, 6.43, 11.608], [6.068, 5.91, 14.846], [0.608, 1.112, 14.88], [7.822, 7.462, 16.465], [6.959, 3.96, 21.794], [0.75, 0.496, 18.123], [9.555, 9.216, 20.706], [3.188, 7.463, 20.41], [5.547, 3.978, 18.162], [1.885, 9.025, 18.171], [9.795, 5.838, 18.629], [4.583, 7.393, 14.484], [7.451, 0.352, 16.564], [8.798, 3.514, 13.525], [2.761, 9.43, 9.453], [7.171, 6.273, 13.235], [8.472, 2.169, 16.647], [1.342, 8.798, 11.809], [10.695, 3.712, 12.774], [8.623, 5.432, 14.018], [4.253, 1.77, 14.554], [1.656, 4.4, 14.407], [1.721, 2.372, 17.944], [3.899, 1.266, 10.864], [3.663, 4.966, 12.06], [9.367, 1.996, 14.684], [10.021, 0.408, 16.53]]}, "run_times": ["melt and quench of 2 cells with the learned potential PET-MAD, 64 runs (160 atoms): 2,253 to 5,041 s each on 4 vCPUs (AMD EPYC, Intel Xeon).", "r²SCAN relaxation, 128 runs (160 atoms): 98 to 742 s each on 16 vCPUs (AMD EPYC, Intel Xeon).", "HSE06 single point, 4 runs (160 atoms): 437 to 565 s each on 16 vCPUs (AMD EPYC)."]}